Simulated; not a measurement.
{"film": "amorphous Ga₂O₃", "defect": "one added H", "method": "Plane-wave PAW DFT in VASP 6.6.1, with the potentials In_d, Ga_d_GW, Zn, O and H, at 450 eV, in a periodic amorphous cell of about 72 metal atoms, made self-consistent at the one k-point (¼, ¼, ¼). Each run begins with a rough one in PBEsol, which in a charged cell gives a BRMIX warning, as it starts from neutral atoms. Every run is a single point at a structure that r²SCAN relaxed in our DFT code, in a cell that a learned potential had quenched. A defect's structure is a minimum from a search about one site. It needn't be the lowest there, nor its charge the stable one. The cell has one defect for about 100 O, and a uniform background cancels any charge. Its O are matched to the perfect film's by the least movement, which also names any vacant site, and a distance from the defect is from the nearest of that site and its H. The O K edge is the absorption of X-rays by one O's 1s electron, in the dipole approximation, as the mean of three polarisations. The cell is made self-consistent, without spin, with a whole 1s electron or half of one taken from that O and from the cell, in the meta-GGA r²SCAN or LAK. With that density held, the empty levels are found at four special k-points. A line's energy is its level, plus the cost in total energy of the whole hole in the same functional, plus one constant for each method, which puts crystalline ZnO's highest peak at 537.6 eV, the median of seven published spectra, which span 1.1 eV. Lines are Gaussians, 1 eV wide at half height, and there are no vibrations or excitations of a second electron. Everything is for 528 to 548 eV. The edge is where the cross-section first reaches 0.25 Mb, the mean energy is weighted by it, and a peak is a maximum that stands out by 3% of the highest. An initial-state shift is the depth of r²SCAN's 1s level with no hole, less the mean in the perfect cell. For that, the levels of the half of the atoms that lie furthest from the defect are aligned with the perfect cell's. The O is the hydroxyl's, or at a vacancy the one within 4 Å whose level the vacancy changes most, up or down. It's compared with the O at the same site of the perfect film. A film's spectrum would be the mean over all its O. The initial-state shifts aren't corrected for the charged defect's periodic images or background. In, Ga and Zn count as bonded to O within 2.65, 2.35 and 2.5 Å, and to H within 2.45, 2.2 and 2.25, and H to O within 1.3.", "film's_making": "The film is modelled by 8 cubic, periodic and stoichiometric cells of 180 atoms, with no surface and no hydrogen of their own. A learned potential cooled each from a melt, at 10 K/ps from 1,900 to 700 K, at no pressure. r²SCAN relaxed the cells to zero pressure, though a cube keeps a shear stress of about 1 GPa, and aged them: it put a vacancy (neutral, and +2) or a proton at each O, or a hydride beside each metal atom, relaxed, undid that and relaxed again, and kept any form that was over 0.04 eV lower with no O–O or metal–metal bond. A wider search can still find lower ones. A sputtered or ALD film isn't made so, and its structure may differ.", "known_errors": "At three sites in r²SCAN with a whole hole, a 3×3×3 mesh in place of the four k-points changed the cross-section by 1% on average, and moved the edge and peaks by at most 0.1 eV, though a faint peak can come or go. No larger cell was tried, and no second code has repeated a spectrum.", "lab_check": "Six measured peaks of crystalline β-Ga₂O₃, In₂O₃ and Mg(OH)₂ were compared with our nearest ones. On the scale that we had fixed beforehand, from the highest peaks of ZnO and MgO, r²SCAN's with a whole hole were 1.0 eV off on average, or 30% of the peaks' spacing, which misses our bar of 15%. That matched different peaks of MgO, so after seeing the spectra we set the scale here on ZnO alone. On it the miss is 0.5 eV (15%) with a whole hole in either functional, which is no fresh test. Half a hole does as well on the oxides, but gives no separate first peak in the hydroxide. The heights weren't checked, and we found no measured spectrum of a film like these or of a defect.", "series": "O K edges: added H atoms in amorphous Ga₂O₃", "cell": {"name": "cell 3, site 165", "atoms_with_no_defect": "Ga72 O108", "side_Å": 12.74, "film's_density_g/cm³": 5.26}, "charge": "+1", "hydrogen_is": "a hydroxyl", "atoms_within_4_Å_of_the_defect_or_described_below,_by_their_numbers_in_this_cell,_xyz_in_Å": "H 180: 0.00 0.00 0.00; O 147: -0.05 0.88 -0.45; O 179: -0.06 -1.62 0.50; Ga 48: 1.34 1.17 -1.65; Ga 26: -1.65 -1.73 -0.71; Ga 50: -0.50 2.50 0.57; Ga 37: 0.50 -1.36 2.29; O 78: -2.96 -0.82 0.26; O 165: -2.24 1.87 1.04; O 170: 1.18 -0.27 -2.89; O 93: -0.07 0.14 3.18; Ga 6: 0.98 -3.01 -0.51; O 80: 2.52 -1.85 -0.94; O 86: -2.04 -0.94 -2.38; O 119: -0.30 -2.67 -1.87; O 79: 1.31 3.04 0.11; O 155: 3.07 0.81 -1.14; O 146: 2.38 -1.29 2.04; Ga 0: -0.55 -0.66 -3.48; Ga 2: 0.75 1.86 3.14; O 168: -0.39 3.06 2.32; O 132: 1.07 2.84 -2.40; O 75: -3.08 1.78 -1.55; Ga 54: -3.70 1.18 0.20; Ga 36: 3.85 -0.65 -0.23; O 138: 2.45 1.65 2.56", "O": "atom 147", "is": "a hydroxyl's O", "neighbours_(and_how_many_O_each_metal_has)": "Ga at 1.86 Å (4 O), Ga at 1.96 Å (5 O); H at 0.994 Å", "from_the_defect_Å": 0.99, "in_the_perfect_film": "Ga at 1.85 Å (5 O), Ga at 1.94 Å (5 O), Ga at 2.00 Å (5 O)", "moved_from_there_Å": 0.32, "initial-state_shift_in_r²SCAN_eV": 0.93, "of_which_the_change_from_the_perfect_film_eV": 0.96, "absorption_in_the_perfect_film": {"cross-section_in_Mb_at_every_0.5_eV_from_528_eV": {"r²SCAN, whole hole": "0.00 0.00 0.00 0.00 0.00 0.00 0.00 0.02 0.06 0.14 0.32 0.61 1.06 1.39 1.29 1.05 0.91 0.85 0.84 0.84 0.86 0.83 0.75 0.63 0.50 0.45 0.44 0.43 0.41 0.39 0.37 0.35 0.32 0.30 0.32 0.36 0.38 0.41 0.42 0.45 0.45", "r²SCAN, half a hole": "0.00 0.00 0.00 0.00 0.00 0.00 0.01 0.03 0.07 0.15 0.25 0.42 0.72 1.05 1.24 1.19 1.07 1.05 1.02 0.97 1.05 1.15 1.09 0.86 0.70 0.64 0.63 0.59 0.53 0.49 0.45 0.41 0.37 0.37 0.40 0.42 0.44 0.46 0.50 0.53 0.50", "LAK, whole hole": "0.00 0.00 0.00 0.00 0.00 0.00 0.00 0.02 0.06 0.15 0.33 0.62 1.05 1.37 1.28 1.07 0.90 0.79 0.77 0.80 0.83 0.81 0.72 0.61 0.49 0.44 0.41 0.41 0.41 0.40 0.38 0.34 0.30 0.28 0.31 0.36 0.38 0.40 0.41 0.43 0.44"}, "peaks_in_eV_(and_Mb)": {"r²SCAN, whole hole": "534.6 (1.40)", "r²SCAN, half a hole": "535.1 (1.25), 538.6 (1.16)", "LAK, whole hole": "534.6 (1.38), 538.1 (0.83)"}, "edge_eV": {"r²SCAN, whole hole": 532.83, "r²SCAN, half a hole": 533.0, "LAK, whole hole": 532.81}, "mean_energy_eV": {"r²SCAN, whole hole": 538.77, "r²SCAN, half a hole": 539.21, "LAK, whole hole": 538.74}}, "absorption_with_the_defect": {"cross-section_in_Mb_at_every_0.5_eV_from_528_eV": {"r²SCAN, whole hole": "0.00 0.00 0.00 0.00 0.00 0.00 0.00 0.00 0.00 0.00 0.02 0.06 0.16 0.36 0.64 0.96 1.12 1.00 0.88 0.94 1.13 1.32 1.43 1.29 0.97 0.82 0.72 0.58 0.51 0.51 0.51 0.46 0.40 0.37 0.37 0.36 0.31 0.28 0.33 0.38 0.39", "r²SCAN, half a hole": "0.00 0.00 0.00 0.00 0.00 0.00 0.00 0.00 0.00 0.01 0.02 0.06 0.14 0.25 0.41 0.63 0.85 0.92 0.85 0.83 0.97 1.05 1.03 1.08 1.12 1.19 1.21 1.04 0.91 0.89 0.86 0.74 0.61 0.55 0.51 0.46 0.39 0.39 0.43 0.43 0.43", "LAK, whole hole": "0.00 0.00 0.00 0.00 0.00 0.00 0.00 0.00 0.00 0.00 0.02 0.06 0.15 0.33 0.60 0.92 1.13 1.09 0.97 0.96 1.05 1.24 1.40 1.29 0.97 0.79 0.69 0.55 0.47 0.47 0.50 0.48 0.42 0.37 0.37 0.35 0.30 0.27 0.31 0.37 0.39"}, "peaks_in_eV_(and_Mb)": {"r²SCAN, whole hole": "536.0 (1.12), 539.0 (1.43)", "r²SCAN, half a hole": "536.4 (0.93), 540.8 (1.22)", "LAK, whole hole": "536.1 (1.14), 539.1 (1.40)"}, "edge_eV": {"r²SCAN, whole hole": 534.26, "r²SCAN, half a hole": 534.5, "LAK, whole hole": 534.32}, "mean_energy_eV": {"r²SCAN, whole hole": 539.72, "r²SCAN, half a hole": 540.54, "LAK, whole hole": 539.72}}, "change_from_the_perfect_film_eV": {"edge": {"r²SCAN, whole hole": 1.42, "r²SCAN, half a hole": 1.5, "LAK, whole hole": 1.51}, "mean energy": {"r²SCAN, whole hole": 0.96, "r²SCAN, half a hole": 1.34, "LAK, whole hole": 0.98}}, "run_times": ["r²SCAN ground state, with core levels and field gradients, in VASP, 2 runs (180 to 181 atoms): 475 to 748 s each on 16 vCPUs (Intel Xeon).", "r²SCAN single point with a core hole, and its absorption at that density, in VASP, 2 runs (180 to 181 atoms): 1,859 to 2,032 s each on 16 vCPUs (AMD EPYC).", "r²SCAN single point with half a core hole, and its absorption at that density, in VASP, 2 runs (180 to 181 atoms): 1,248 to 1,557 s each on 16 vCPUs (AMD EPYC).", "LAK single point with a core hole, and its absorption at that density, in VASP, 2 runs (180 to 181 atoms): 1,421 to 2,050 s each on 16 vCPUs (AMD EPYC, Intel Xeon).", "LAK ground state, with core levels and field gradients, in VASP, 2 runs (180 to 181 atoms): 732 to 823 s each on 16 vCPUs (AMD EPYC, Intel Xeon)."]}